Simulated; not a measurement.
{"formula": "CaGa4", "space_group": "C2/m", "property": "dilute substitutional solute", "of": {"solute": "Si"}, "method": {"name": "r²SCAN supercell, relaxed in a fixed cell and corrected for its strain", "program": "dft", "known_error": "In pure non-magnetic metals, plain r²SCAN missed 22 measured heats of solution by 0.13 eV on average and up to 0.5, 32 changes of volume by 0.6 Å³ and up to 3.8, with transition metals' the worst, and 18 bindings with a vacancy by 0.07 eV and up to 0.2, and all three heats at saturation were 0.3 to 0.7 eV too high; no compound was checked."}, "notes": ["One atom of Si took the place of one of Ga or Ca in a supercell of 60 atoms that repeats every 10.7 Å, and the atoms were relaxed in the fixed cell. Each of three unlike sites was calculated.", "An element's sites are numbered in the order in which the structure lists them."], "caution": "Some of these results are doubtful; see the notes after them.", "structure": {"cell": {"a": 6.146, "b": 6.092, "c": 6.07, "beta": 119.13}, "sites": [["Ca", "2a", 0, 0, 0], ["Ga", "4h", 0, 0.2313, 0.5], ["Ga", "4i", 0.4049, 0, 0.7689]], "relaxed_in": "r²SCAN", "starting_structure": "a calculated one from the Materials Project"}, "values": {"replaces": "Ga", "site": ["Ga", "4i", 0.4049, 0, 0.7689], "heat_of_solution_from_its_element_eV": 0.46, "chemical_potential_of_the_replaced_atom_for_that_heat_from_its_element_eV": -0.17, "heat_of_solution_at_saturation_eV": 0.46, "change_of_volume_Å3_per_solute_atom": -0.7}, "ground_state": {"method": "r²SCAN", "program": "dft", "energy_above_hull_meV_per_atom": 0, "magnetic_order": "none"}, "notes_on_the_results": {"notes": ["Its heat of solution on Ga2 is 0.46 eV, counted from Si (space group Fd-3m). That is for the growth of the host that favours the solute most, with a chemical potential, counted from the element at 0 K, of −0.17 eV for Ga, in equilibrium with solid Ca₃Ga₈ from the Materials Project. The heat would be 0.62 eV on Ga1 and 1.75 eV on Ca, in the growth that favours each. So those differences needn't be site preferences. The Si prefers the site of Ga2 to that of Ca by 1.97 eV where the host is grown poorest in Ga, and the site of Ga2 to that of Ca by 1.12 eV where it is poorest in Ca. None of the compounds of Si that were calculated would form first in that growth, so the heat at saturation is the same. The higher the heat at saturation, the less dissolves.", "With the Si on Ga2, relaxing moves the nearest atoms: 5 Ga by 0.02 Å inwards on average. The Si ends 0.04 Å off the site, and as nearest neighbours has 5 Ga at 2.44 to 2.59 Å. By the cell's stress and the host's bulk modulus, each atom of Si would shrink the crystal by 0.7 Å³, or 4% of a mean atom's volume. This state has no moments, and no run started with one on the solute.", "On Ga1 the Si would change the volume by −0.6 Å³, and has 7 Ga at 2.55 to 3.12 Å. On Ca it would change the volume by +0.5 Å³, ends 1.12 Å off the site, and has 6 Ga at 2.57 to 2.83 Å.", "No site between the atoms was calculated. Each cell was relaxed again after the Si had been pushed 0.3 Å off its place, so that no symmetry could hold it. That lowered the cell's energy by 0.47 eV for the lone Si on Ca, and the results above are for that form. A lower form may still have been missed. Zero-point motion and the entropy of vibrations are left out."]}, "run_times": {"this_property": ["Choice of a supercell: 3 s on 16 vCPUs (AMD EPYC).", "r²SCAN single point, 7 runs: from 9 s (5 atoms, 1,536 k-points) to 4.9 min (60 atoms, 128 k-points) on 16 vCPUs (AMD EPYC), summing to 14 min.", "r²SCAN relaxation in a fixed cell, 10 runs (60 atoms, 16 k-points): from 30 s (4 steps) to 91 s (8 steps) on 16 vCPUs (AMD EPYC), summing to 9.0 min.", "Together these used 6.3 vCPU-hours.", "Its runs, timed or not, include those on the perfect crystal, but not any shared ones behind its elements' energies and its competing phases."]}}